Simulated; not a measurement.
{"step": "NH2* → NH* + H*", "face": "RhAl(110)", "about": "Part of a network of reactions for the thermal atomic layer deposition of RhAl on itself. The slab was cut from the crystal at rev-vdW-DF2's lattice (a = 2.990 Å), and is 6.4 Å thick, with its lowest 50% of atoms held and Al and Rh outermost. In rev-vdW-DF2 it had the lowest surface energy of 8 endings of 5 low-index faces that aren't polar, each in its smallest cell, at chemical potentials midway between those of the film's equilibria with its two neighbouring solids. In rev-vdW-DF2's tests of this slab with Cl, CO and an adatom, a finer k-mesh than the energies' moved an energy of adsorption by up to 0.04 eV (2.3%), a wider cell (where the site was the same) by 0.009 eV (0.5%), and more held layers by 0.06 eV (3.7%), where the percentages are of those energies' mean size.", "method": "Plane-wave PAW DFT in our DFT code. rev-vdW-DF2 made the structures and vibrations, from starts that learned potentials proposed, and r²SCAN+rVV10, optB88-vdW and RPBE are single points on those structures. optB88-vdW is close kin to rev-vdW-DF2, so their agreement shows little, and RPBE has no dispersion, so it binds large fragments too weakly. A star marks what is adsorbed. Each fragment is alone in its cell on a clean face, where a film that grows is crowded and rough. Energies are electronic, with no zero-point energy unless they say so. The slab is Al32Rh32, with its lowest 32 atoms held, in a cell of 1.01 nm² by 22.5 Å, with a dipole correction. Its k-mesh is 2×2 shifted for structures and 3×3 for energies, which are extrapolated from a Gaussian smearing of 0.2 eV. Each energy had a search for lower electronic states. rev-vdW-DF2's also tested for a magnet, and the other methods have spin only where it found one. Wavenumbers are with the slab held still, so by the reduced mass the stretch of a bond to one of its atoms is too low, by up to about half where that atom is much the lighter. Reactants and products are each at their lowest found, and apart, from runs that aren't among those timed here. Atoms count as bonded within 1.22 times the sum of their covalent radii plus 0.1 Å, and hollows of different stacking aren't told apart.", "search": "The learned potential PET-MAD began 18 scans and 40 guesses with the bonds half made, and refined the lowest, which it also tried at 24 other places. Another learned potential climbed from 32 copies of the lowest tops. DFT tried 3 of the lowest paths, and a lower one may exist. Moves between sites and conformers are taken to be faster than the step. One calculator jumped between all these structures, which is the likely cause of any warning on its trajectory's energy.", "known_errors": ["Against 15 barriers of small molecules on Ru, Rh, Ir and NiAl, derived from measurements (three are those of functionals that match molecular beams, one of them RPBE), the mean absolute error was 0.41 eV (46% of the mean size) in rev-vdW-DF2, 0.50 (55%) in r²SCAN+rVV10, 0.35 (39%) in optB88-vdW and 0.16 (18%) in RPBE. On average rev-vdW-DF2 put the 7 from the gas 0.56 eV (77%) too low, the 5 splittings on the surface 0.29 eV (31%) too low and the 3 recombinations 0.28 eV (22%) too high. In rev-vdW-DF2, 29 differences between them of over 0.2 eV (0.87 on average) were 58% off, and 86% had the right sign. So rev-vdW-DF2 missed our pass mark (0.2 eV and 25%, with differences under 50% off and 85% right in sign). RPBE met it. Trends between faces are barely tested. No measured case had a halogen, a precursor or a large ligand, or was on Mo or a silicide.", "A random 162 steps were searched again on PET-MAD alone, about three times as hard and from another seed. In rev-vdW-DF2 its top was over 0.1 eV lower (about 14% of a typical barrier) in 24, and that much higher in 11. Only 10 of the lower ones were converged saddles that lead to the products, and those were at most 0.5 eV lower.", "As a test of the program alone, VASP made r²SCAN+rVV10 single points on the same structures for 1099 steps of smaller fragments without spin. Its barriers differed from our DFT code's by a mean 0.004 eV (0.6% of their mean size), and by at most 0.03."], "outcome": "The top is a saddle that was converged on DFT's forces, with a negative curvature along its mode. DFT relaxations from its two sides gave the structures before and after it. Those could stop at 0.05 eV/Å, so either may be a shelf and no true minimum.", "top_above_the_reactants_eV": {"rev-vdW-DF2": 0.96, "r²SCAN+rVV10": 0.99, "optB88-vdW": 0.99, "RPBE": 1.06, "range": "0.10 eV, 10% of their mean size (0.03 eV without RPBE)"}, "reaction_energy_eV": {"rev-vdW-DF2": -0.23, "r²SCAN+rVV10": -0.31, "optB88-vdW": -0.22, "RPBE": -0.1, "range": "0.21 eV, 98% of their mean size (0.09 eV without RPBE)", "signs": "agree"}, "rates": {"about": "By transition-state theory, at kT/h over the highest in free energy of the top and the two sides, with no tunnelling, diffusion or count of equivalent paths. Where two fragments meet, a constant is per site, and is to be multiplied by both coverages. The adsorbate's atoms vibrate harmonically on a rigid slab, with imaginary modes and those under 50 cm⁻¹ raised to that, which understates the entropy of what is loosely bound.", "°C": [200, 300, 400], "forward": {"rev-vdW-DF2_zero_point_change_to_the_top_eV": -0.22, "rev-vdW-DF2_prefactor_over_the_top_at_300_°C_per_s": "7.2e+12", "log10_rate_constant_per_s": {"rev-vdW-DF2": [4.9, 6.4, 7.4], "r²SCAN+rVV10": [4.6, 6.1, 7.1], "optB88-vdW": [4.5, 6.0, 7.1], "RPBE": [3.8, 5.5, 6.6], "range": [1.1, 0.9, 0.8], "range_without_RPBE": [0.4, 0.4, 0.3]}}, "backward": {"rev-vdW-DF2_zero_point_change_to_the_top_eV": -0.04, "rev-vdW-DF2_prefactor_over_the_top_at_300_°C_per_s": "6.3e+12", "log10_rate_constant_per_s": {"rev-vdW-DF2": [0.6, 2.8, 4.3], "r²SCAN+rVV10": [-0.6, 1.8, 3.4], "optB88-vdW": [0.3, 2.5, 4.1], "RPBE": [0.9, 3.0, 4.5], "range": [1.5, 1.2, 1.1], "range_without_RPBE": [1.2, 1.0, 0.9]}}}, "in_rev-vdW-DF2": {"apart": {"NH2*": "N to 1 Al and 1 Rh", "H*": "H to 1 Al and 2 Rh", "NH*": "N to 2 Al and 1 Rh"}, "along_the_path": {"before": {"eV_against_the_top_on_the_structures_mesh": -0.56, "parting_N1–H2_Å": 1.03, "bonded": "N to 2 Al"}, "top": {"eV_against_the_top_on_the_structures_mesh": 0.0, "parting_N1–H2_Å": 1.39, "bonded": "N to 2 Al and 1 Rh; H to 1 Rh"}, "after": {"eV_against_the_top_on_the_structures_mesh": -0.76, "parting_N1–H2_Å": 2.6, "bonded": "N to 2 Al and 1 Rh; H to 1 Rh"}}, "at_the_top": {"bonds_to_the_slab_Å": {"N1–Al(s)": [1.98, 1.98], "N1–Rh(s)": [2.27], "H2–Rh(s)": [1.81]}, "own_bonds_Å": {"N1–H3": 1.03}, "bader_charge_e": -1.05, "bader_charges_e": {"N1": -1.53, "H2": 0.1, "H3": 0.38}, "work_function_eV": {"clean": 5.05, "with_it": 4.7}, "d_band_centre_of_the_bonded_atoms_when_clean_eV": -1.61, "largest_move_of_a_slab_atom_Å": 0.12, "wavenumbers_cm-1": "1240i 282 320 478 664 720 787 1131 3340", "structure_Å": "N1 0.00 0.00 1.22; H2 1.13 -0.79 1.09; H3 -0.22 0.16 2.22; Al(s) 1.23 0.99 0.03; Al(s) -0.52 -1.49 0.03; Rh(s) -1.45 1.03 -0.19; Rh(s) 2.17 -1.53 -0.19"}}, "run_times": ["a search for a fragment's poses with the learned potential PET-MAD (67 atoms): 63 s on 16 vCPUs (AMD EPYC).", "a search for a step's saddles with the learned potential PET-MAD (67 atoms): 388 s on 16 vCPUs (AMD EPYC).", "rev-vdW-DF2 search for a saddle and its ends in our DFT code, with the learned potential PET-MAD choosing the steps (67 atoms): 456 s on 16 vCPUs (AMD EPYC).", "rev-vdW-DF2 relaxation of a slab in our DFT code (64 atoms): 21 s on 16 vCPUs (AMD EPYC).", "rev-vdW-DF2 single point on a slab in our DFT code, with a search for lower electronic states, 3 runs (64 to 67 atoms): 12 to 572 s each on 16 vCPUs (AMD EPYC, Intel Xeon).", "r²SCAN+rVV10 single point on a slab in our DFT code, with a search for lower electronic states, 2 runs (64 to 67 atoms): 55 to 179 s each on 16 vCPUs (AMD EPYC, Intel Xeon).", "optB88-vdW single point on a slab in our DFT code, with a search for lower electronic states, 2 runs (64 to 67 atoms): 19 to 43 s each on 16 vCPUs (AMD EPYC, Intel Xeon).", "RPBE single point on a slab in our DFT code, with a search for lower electronic states, 2 runs (64 to 67 atoms): 16 to 28 s each on 16 vCPUs (AMD EPYC, Intel Xeon).", "searches for saddles and their ends with a learned potential, and not DFT (67 atoms): 4 s on one shared H100.", "rev-vdW-DF2 force constants of an adsorbate by finite differences in our DFT code (67 atoms): 174 s on 16 vCPUs (AMD EPYC)."]}